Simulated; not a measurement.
{"material": "amorphous SiO₂/largely crystalline HfO₂ with an oxide layer of 75% Pb and 25% Sr", "family": "dipole layers between amorphous silica and largely crystalline hafnia", "design": {"dopant": "Pb", "codopant": "Sr", "share": 25}, "added_cations_1e14_per_cm2": {"Pb": 5.44, "Sr": 1.81}, "method": "Learned potentials made this structure. NEP89 quenched the two films, and PET-MAD relaxed them, and then, with every mass set to 25 u, melted the middle of the stack at 5000 K, held it at 3200 K for 4.5 ps, cooled it to 1400 K in 9 ps and then to 100 K, and relaxed it. r²SCAN at 500 eV (PAW, Γ point, dipole correction) then relaxed it for up to 12 steps, towards 0.12 eV/Å. Atoms tagged 0 stayed where the potentials put them, and those tagged 2 moved as one body. The undoped stacks' and crystalline oxides' values were calculated beforehand in the DFT code, with the same PAW files. A threshold shift is the vacuum step of a blank, which is the same stack with a layer of HfO₂, less this stack's.", "check_against_measurements": "This method missed its check: for six elements, differences between mean shifts were 0.32 V off, where 0.25 was allowed and predicting no change gives 0.44. That supports a large change's direction, and not its size. The other quantities are unchecked. No measured shift was compared for Pb. Measured with Sr alone, in other stacks: the most negative of five caps of unknown dose (Kirsch et al., Applied Physics Letters, 2008), whose shifts were 0.25 to 0.6 V in size (Sivasubramani et al., VLSI Symposium 2007).", "limits": "There is no silicon channel, gate metal or fixed charge, and the layer was put at the interface by hand. The potentials have no explicit long-range electrostatics. PET-MAD's energies favour large dipoles more than r²SCAN's do, so it probably exaggerates differences between layers. The slab's free faces can set its gap. The melt's height is fixed by an assumed volume for each oxide, which the added thickness mostly repeats.", "note": "This is one small glass. Its step scatters from glass to glass by 0.6 to 1.2 V, depending on the layer, so only the mean of many is a prediction. A state's shares are as the DFT code divides it among the atoms, and another division would give other shares.", "zero_of_the_shifts": "The blank only adds HfO₂ to HfO₂, which should shift nothing, yet its vacuum step lies 0.26 ± 0.05 V from that of the stack with no layer, for an unknown cause. So the zero of these shifts is unsure by about that much, and those from the blank were mostly more negative than the measured ones.", "threshold_shift_of_all_cells_V": {"mean": -1.01, "standard_error": 0.082, "cells": 128, "mean_from_the_stack_with_no_layer": -0.745}, "r2SCAN": {"vacuum_step_hafnia_less_silica_eV": 0.87, "slab_gap_eV": 2.693, "highest_filled_state_shares": {"Si": 0.0, "O": 0.7, "Hf": 0.06, "Pb": 0.24, "Sr": 0.0}, "lowest_empty_state_shares": {"Si": 0.02, "O": 0.45, "Hf": 0.1, "Pb": 0.43, "Sr": 0.01}, "threshold_shift_V": -3.011, "largest_force_left_eV_per_angstrom": 0.041, "dopants": {"Pb": {"effective_coordination_number": 3.94, "oxygen_bond_angstrom": 2.342, "share_of_its_oxygens_on_Si": 0.4, "share_of_its_oxygens_on_Hf": 0.65}, "Sr": {"effective_coordination_number": 5.24, "oxygen_bond_angstrom": 2.51, "share_of_its_oxygens_on_Si": 0.8, "share_of_its_oxygens_on_Hf": 0.4}}, "Si_O_Si_bridges": 40, "oxygens_on_one_Si": 16, "O_O_bonds": 0}, "structure_from_the_learned_potentials": {"cell_angstrom": [10.5, 10.5, 30.0], "elements": "Si Si O O O Si O Si Si O O Si O O Si O O O O O O Si O O Si Si Si Si O O O Si O O O O Si O Si O O O O O Si O O O Si O O Si O Si O O Si O O O Si O Si O O O O O Si O Si O Hf O Hf O O O O O O O O O Hf Hf Hf Hf O O O O O O O Hf Hf Hf O O O O O Hf Hf O O O O Hf O Hf O O O Hf O Hf Hf O Hf O O Hf O O O O Hf Hf Hf O Hf O O O O O Hf O Hf O O O O Pb O O Pb O Pb Pb O O Pb O Sr Pb O Sr", "tags": "1101001110111000010010110100001001100010000000110111110001011111001110111111111111212121212221121122212222212222121221221212122121211121211112221111111111111111", "positions_angstrom": [[9.423, 6.324, 12.173], [5.739, 7.535, 9.695], [6.332, 1.3, 5.391], [2.956, 0.272, 12.217], [5.314, 8.679, 8.598], [4.929, 1.329, 6.244], [5.492, 1.034, 12.239], [8.294, 3.942, 10.75], [8.946, 0.399, 16.254], [9.841, 3.925, 7.118], [3.211, 8.025, 12.899], [6.908, 9.785, 18.34], [1.109, 2.913, 11.566], [1.359, 10.039, 5.637], [8.41, 9.022, 7.585], [3.289, 8.158, 5.818], [5.456, 6.79, 6.614], [7.021, 3.926, 11.704], [3.045, 9.826, 7.83], [9.927, 9.384, 7.156], [4.48, 6.653, 10.219], [8.284, 3.799, 7.58], [3.666, 2.684, 11.121], [0.499, 4.208, 14.806], [10.483, 0.13, 6.283], [1.329, 5.135, 13.791], [7.74, 1.018, 6.165], [6.879, 6.454, 7.309], [4.402, 2.863, 6.325], [0.426, 1.409, 7.153], [0.152, 0.585, 10.667], [3.821, 6.833, 6.597], [3.861, 0.31, 5.554], [4.524, 7.548, 15.03], [9.062, 2.503, 10.974], [8.003, 7.577, 6.98], [0.567, 2.962, 7.544], [3.082, 6.84, 8.075], [0.105, 2.212, 10.533], [7.867, 2.301, 7.152], [8.279, 9.181, 9.177], [9.19, 0.723, 5.412], [6.716, 6.516, 8.928], [3.444, 5.372, 5.97], [4.472, 10.071, 8.604], [1.948, 3.514, 6.97], [6.129, 0.405, 19.163], [4.243, 0.154, 10.08], [2.856, 9.693, 6.2], [0.394, 6.146, 12.889], [9.867, 0.972, 13.249], [3.451, 5.756, 9.291], [6.579, 8.199, 10.942], [9.979, 10.428, 12.06], [8.104, 3.951, 9.171], [0.556, 2.949, 9.162], [3.469, 4.04, 6.92], [9.265, 7.56, 11.074], [7.447, 10.14, 6.947], [10.006, 9.769, 15.864], [3.013, 7.512, 14.394], [9.524, 1.934, 16.403], [2.48, 3.757, 11.431], [9.366, 5.056, 11.168], [3.98, 4.497, 8.425], [5.157, 0.792, 7.778], [2.468, 5.031, 10.368], [8.422, 9.937, 11.705], [4.11, 1.12, 11.446], [7.414, 4.981, 6.884], [8.166, 8.674, 10.707], [8.245, 6.453, 13.238], [7.683, 3.846, 20.078], [9.172, 5.672, 20.123], [9.622, 9.536, 19.456], [1.792, 5.284, 20.085], [9.405, 3.061, 20.91], [2.085, 1.929, 15.901], [4.302, 4.602, 18.784], [6.58, 5.504, 20.055], [6.04, 2.82, 20.858], [7.75, 8.572, 19.065], [2.382, 9.638, 24.601], [0.727, 2.772, 18.605], [2.38, 2.954, 23.075], [4.67, 1.326, 20.301], [5.88, 8.203, 23.081], [7.264, 2.693, 16.371], [4.13, 6.8, 22.595], [3.68, 10.162, 20.332], [9.382, 9.635, 24.605], [7.63, 9.322, 22.788], [2.38, 1.578, 24.548], [9.304, 0.488, 20.597], [3.076, 10.203, 17.568], [4.132, 0.289, 24.172], [0.463, 6.624, 20.464], [0.726, 3.142, 16.541], [2.381, 6.829, 24.55], [0.631, 9.322, 22.785], [0.634, 6.801, 22.594], [9.461, 8.155, 20.954], [0.63, 4.072, 22.782], [5.881, 2.955, 23.075], [7.632, 0.288, 24.174], [2.378, 4.387, 24.602], [7.629, 6.802, 22.594], [7.465, 3.746, 14.782], [4.13, 1.551, 22.591], [7.631, 5.538, 24.174], [0.633, 1.55, 22.589], [9.381, 2.954, 23.075], [2.333, 2.568, 20.862], [5.882, 4.383, 24.604], [5.945, 8.053, 21.007], [4.13, 5.538, 24.176], [7.632, 1.55, 22.59], [3.797, 1.377, 16.7], [0.632, 5.538, 24.173], [9.381, 6.825, 24.548], [0.376, 1.756, 20.431], [4.131, 4.072, 22.787], [2.074, 7.978, 20.895], [9.381, 8.204, 23.079], [0.91, 0.036, 19.308], [4.134, 9.325, 22.784], [9.381, 1.574, 24.544], [7.562, 0.782, 15.461], [2.382, 8.205, 23.078], [2.423, 9.156, 19.281], [0.632, 0.289, 24.171], [3.434, 7.718, 18.128], [7.601, 7.098, 20.536], [6.065, 9.098, 17.178], [5.88, 9.632, 24.609], [3.781, 2.017, 18.661], [9.382, 4.385, 24.602], [2.187, 4.369, 17.16], [4.187, 8.805, 16.639], [4.384, 10.493, 15.37], [2.553, 3.737, 19.153], [5.882, 1.572, 24.542], [7.632, 4.072, 22.785], [5.878, 6.824, 24.55], [0.466, 7.958, 18.719], [0.271, 7.655, 16.394], [5.278, 2.718, 16.352], [0.446, 9.216, 12.489], [1.463, 0.168, 14.256], [2.269, 6.111, 14.703], [4.3, 6.485, 20.262], [4.336, 5.018, 16.714], [7.686, 3.442, 18.15], [2.206, 8.51, 15.437], [6.434, 5.243, 13.455], [8.38, 10.482, 17.787], [7.611, 1.866, 13.047], [2.144, 8.886, 11.123], [2.516, 4.423, 12.906], [5.313, 9.433, 13.386]]}, "structure_after_r2SCAN": {"cell_angstrom": [10.5, 10.5, 30.0], "elements": "Si Si O O O Si O Si Si O O Si O O Si O O O O O O Si O O Si Si Si Si O O O Si O O O O Si O Si O O O O O Si O O O Si O O Si O Si O O Si O O O Si O Si O O O O O Si O Si O Hf O Hf O O O O O O O O O Hf Hf Hf Hf O O O O O O O Hf Hf Hf O O O O O Hf Hf O O O O Hf O Hf O O O Hf O Hf Hf O Hf O O Hf O O O O Hf Hf Hf O Hf O O O O O Hf O Hf O O O O Pb O O Pb O Pb Pb O O Pb O Sr Pb O Sr", "tags": "1101001110111000010010110100001001100010000000110111110001011111001110111111111111212121212221121122212222212222121221221212122121211121211112221111111111111111", "positions_angstrom": [[9.594, 6.445, 12.099], [5.771, 7.552, 9.71], [6.332, 1.3, 5.391], [3.036, 0.421, 12.244], [5.314, 8.679, 8.598], [4.929, 1.329, 6.244], [5.579, 1.195, 12.137], [8.34, 4.066, 10.75], [9.088, 0.81, 16.34], [9.841, 3.925, 7.118], [3.349, 8.275, 12.97], [7.036, 10.278, 18.442], [1.132, 3.032, 11.592], [1.359, 10.039, 5.637], [8.41, 9.022, 7.585], [3.289, 8.158, 5.818], [5.456, 6.79, 6.614], [7.088, 4.14, 11.728], [3.045, 9.826, 7.83], [9.927, 9.384, 7.156], [4.508, 6.665, 10.214], [8.284, 3.799, 7.58], [3.677, 2.776, 11.063], [0.614, 4.518, 14.809], [10.483, 0.13, 6.283], [1.487, 5.364, 13.769], [7.74, 1.018, 6.165], [6.879, 6.454, 7.309], [4.402, 2.863, 6.325], [0.426, 1.409, 7.153], [0.165, 0.674, 10.749], [3.821, 6.833, 6.597], [3.861, 0.31, 5.554], [4.636, 7.864, 15.13], [9.094, 2.631, 11.032], [8.003, 7.577, 6.98], [0.567, 2.962, 7.544], [3.082, 6.84, 8.075], [0.124, 2.296, 10.586], [7.867, 2.301, 7.152], [8.279, 9.181, 9.177], [9.19, 0.723, 5.412], [6.716, 6.516, 8.928], [3.444, 5.372, 5.97], [4.472, 10.071, 8.604], [1.948, 3.514, 6.97], [6.246, 0.902, 19.238], [4.25, 0.191, 10.069], [2.856, 9.693, 6.2], [0.594, 6.282, 12.734], [9.824, 1.106, 13.293], [3.47, 5.776, 9.291], [6.646, 8.196, 10.941], [9.979, 10.525, 12.147], [8.104, 3.951, 9.171], [0.556, 2.949, 9.162], [3.469, 4.04, 6.92], [9.409, 7.678, 11.003], [7.447, 10.14, 6.947], [10.135, 10.148, 15.984], [3.133, 7.789, 14.477], [9.703, 2.328, 16.434], [2.515, 3.85, 11.448], [9.44, 5.186, 11.082], [3.98, 4.497, 8.425], [5.157, 0.792, 7.778], [2.458, 5.096, 10.356], [8.453, 9.983, 11.723], [4.162, 1.228, 11.403], [7.414, 4.981, 6.884], [8.222, 8.724, 10.722], [8.467, 6.623, 13.204], [7.866, 4.334, 20.138], [9.373, 6.148, 20.224], [9.794, 10.042, 19.514], [1.942, 5.763, 20.084], [9.613, 3.554, 20.949], [2.219, 2.276, 15.907], [4.486, 5.027, 18.849], [6.788, 6.004, 20.065], [6.222, 3.33, 20.898], [7.912, 9.072, 19.132], [2.59, 10.166, 24.655], [0.886, 3.228, 18.637], [2.588, 3.482, 23.13], [4.756, 1.89, 20.379], [6.087, 8.731, 23.135], [7.461, 3.098, 16.446], [4.338, 7.328, 22.649], [3.826, 10.697, 20.392], [9.589, 10.162, 24.66], [7.838, 9.85, 22.843], [2.587, 2.106, 24.602], [9.498, 0.98, 20.667], [3.219, 10.605, 17.579], [4.34, 0.817, 24.227], [0.647, 7.114, 20.549], [0.916, 3.532, 16.587], [2.588, 7.357, 24.605], [0.838, 9.85, 22.84], [0.841, 7.329, 22.648], [9.657, 8.665, 21.0], [0.838, 4.6, 22.837], [6.088, 3.483, 23.13], [7.839, 0.816, 24.228], [2.586, 4.915, 24.656], [7.837, 7.33, 22.649], [7.603, 4.095, 14.81], [4.337, 2.079, 22.646], [7.839, 6.066, 24.228], [0.841, 2.078, 22.644], [9.588, 3.482, 23.129], [2.596, 3.044, 20.877], [6.09, 4.911, 24.659], [6.129, 8.534, 21.051], [4.338, 6.066, 24.231], [7.84, 2.078, 22.645], [3.943, 1.766, 16.722], [0.839, 6.066, 24.228], [9.589, 7.353, 24.603], [0.563, 2.234, 20.505], [4.339, 4.6, 22.842], [2.283, 8.458, 20.946], [9.588, 8.732, 23.134], [1.092, 0.516, 19.377], [4.342, 9.852, 22.838], [9.588, 2.102, 24.598], [7.71, 1.177, 15.536], [2.59, 8.733, 23.133], [2.611, 9.645, 19.356], [0.839, 0.817, 24.226], [3.641, 8.172, 18.245], [7.792, 7.594, 20.601], [6.205, 9.581, 17.263], [6.088, 10.16, 24.664], [3.901, 2.464, 18.642], [9.589, 4.913, 24.657], [2.409, 4.757, 17.125], [4.344, 9.189, 16.712], [4.509, 10.845, 15.378], [2.706, 4.215, 19.16], [6.09, 2.1, 24.597], [7.839, 4.6, 22.84], [6.086, 7.352, 24.605], [0.642, 8.439, 18.766], [0.364, 8.007, 16.546], [5.48, 3.06, 16.4], [0.482, 9.365, 12.632], [1.505, 0.451, 14.363], [2.42, 6.362, 14.652], [4.49, 6.931, 20.355], [4.609, 5.37, 16.785], [7.875, 3.924, 18.191], [2.306, 8.79, 15.496], [6.592, 5.55, 13.471], [8.508, 10.992, 17.88], [7.628, 2.118, 13.138], [2.162, 9.009, 11.241], [2.627, 4.534, 12.912], [5.364, 9.699, 13.438]]}, "run_times": ["melt and quench of 2 cells with the learned potential PET-MAD, 64 runs (160 atoms): 2,044 to 4,398 s each on 4 vCPUs (AMD EPYC, Intel Xeon).", "r²SCAN relaxation, 128 runs (160 atoms): 132 to 1,260 s each on 16 vCPUs (AMD EPYC, Intel Xeon).", "HSE06 single point, 4 runs (160 atoms): 402 to 963 s each on 16 vCPUs (AMD EPYC, Intel Xeon)."]}